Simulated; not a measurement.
{"material": "amorphous Zr₀.₈Si₀.₂O₁.₇₁N₀.₁₉ on 4H-SiC", "family": "amorphous insulators on GaN and silicon carbide", "design": {"channel": "4H-SiC", "host": "Zr", "guest": "Si", "share": 0.2, "nitrogen": 0.1}, "what": "one cell of amorphous Zr₀.₈Si₀.₂O₁.₇₁N₀.₁₉", "formula": "Zr28N6O61Si7", "method": "Quenched from the melt with the learned potential PET-MAD, which also gave the vibrations, and relaxed with its cell in r²SCAN (our DFT code). The gap with vibrations is from one snapshot, so its difference from the gap at rest is noisy. A gap is at Γ. It passes over one filled level for every 20 anions, and up to as many empty ones that are spread over fewer than ten atoms. The optical permittivity is from r²SCAN in VASP.", "check_against_measurements": {"summary": "Barriers for holes were compared with 18 photoemission values from three groups, mostly of simple oxides on GaN. A change of insulator within one group's values was 0.63 eV off, against 1.03 eV for predicting no change, but among the metal oxides alone it was hardly better than predicting no change. Barriers for electrons failed the same check (1.6 eV off, no better than no change), and oxynitrides, the interface's own dipole and the other properties are unchecked.", "properties": {"barrier for holes": {"bar": "missed, with an error in a change of 0.63 eV, where 0.5 was allowed and predicting no change gives 1.03", "least_change_taken_as_resolved": "0.65 eV"}}, "failed": {"barrier for electrons": "an error in a change of 1.63 eV, against a bar of 0.50 and 1.60 for predicting no change"}}, "known_limit": "Against 12 measured cases on GaN and SiC, ten of this method's conduction edges were within about 0.8 eV, as often high as low. MgO's was about 3 eV too low, and that of an oxide of Al and Ti 1.5 eV too high. So a change in the barrier for electrons between insulators was no better than predicting none.", "caveats": ["By our own rule, a cell is partly crystallised if its cations' strongest Bragg peak is over half a perfect crystal's. Glassy ones have 0.15 to 0.4 of it, and some lie between.", "The hybrid's gaps of these glasses can miss those of real films by about 2 eV either way. Silica's is 9.9 eV against a measured 8.9 (Afanas'ev and Stesmans, 2000), and MgO's barriers on GaN are 2.3 eV for holes and 0.1 for electrons, against a measured 1.2 and 2.8 (Supardan and colleagues, 2019)."], "quench_ps": 13.8, "partly_crystallised": false, "density_g_cm3": 4.647, "optical_permittivity_zz": 4.205, "gap_ev": {"r2scan": 4.033, "hse06": 4.809, "dielectric_dependent_pbe0": 5.462, "dielectric_dependent_pbe0_with_vibrations": 5.29}, "cations": {"Si": {"anions_around": 4.0, "median_bond_angstrom": 1.635}, "Zr": {"anions_around": 6.321, "median_bond_angstrom": 2.131}}, "largest_force_left_ev_angstrom": 0.04, "structure_from_learned_potential": {"lattice_angstrom": [[11.106, 0.0, 0.0], [0.0, 11.106, 0.0], [0.0, 0.0, 11.106]], "sites_fractional": [["Si", 0.1879, 0.6862, 0.0992], ["O", 0.1302, 0.4627, 0.4526], ["Zr", 0.7458, 0.0002, 0.6459], ["O", 0.8994, 0.5698, 0.6015], ["Zr", 0.6136, 0.486, 0.3655], ["O", 0.9581, 0.6018, 0.2541], ["O", 0.3902, 0.1882, 0.9459], ["Zr", 0.1409, 0.8605, 0.4527], ["O", 0.0899, 0.7719, 0.1664], ["O", 0.5628, 0.9559, 0.6749], ["O", 0.9265, 0.9373, 0.1411], ["Zr", 0.5618, 0.8018, 0.0082], ["O", 0.6665, 0.6706, 0.9085], ["O", 0.3097, 0.1687, 0.5908], ["O", 0.6169, 0.6705, 0.5681], ["Zr", 0.4955, 0.5363, 0.6218], ["Zr", 0.6577, 0.301, 0.1259], ["Zr", 0.4058, 0.7365, 0.2578], ["Si", 0.2462, 0.68, 0.6698], ["Si", 0.0074, 0.0271, 0.8955], ["O", 0.5081, 0.8761, 0.1661], ["O", 0.9522, 0.8945, 0.8801], ["O", 0.7764, 0.4254, 0.7537], ["O", 0.7756, 0.5561, 0.4032], ["Zr", 0.9822, 0.2528, 0.1042], ["O", 0.9003, 0.5897, 0.8486], ["O", 0.5789, 0.4036, 0.5228], ["O", 0.3213, 0.4645, 0.9417], ["O", 0.1295, 0.1611, 0.1449], ["Si", 0.6692, 0.8859, 0.3491], ["O", 0.1728, 0.7117, 0.5507], ["Zr", 0.2827, 0.4752, 0.3442], ["Zr", 0.5034, 0.8335, 0.5667], ["Si", 0.023, 0.101, 0.6171], ["O", 0.4848, 0.2013, 0.1798], ["O", 0.2276, 0.5396, 0.7033], ["O", 0.5231, 0.8543, 0.3808], ["Zr", 0.1494, 0.9537, 0.1682], ["Zr", 0.921, 0.7836, 0.2454], ["O", 0.4859, 0.6592, 0.0967], ["Zr", 0.7813, 0.0302, 0.0994], ["O", 0.9256, 0.1139, 0.9836], ["N", 0.1269, 0.9988, 0.5734], ["Zr", 0.7739, 0.1815, 0.3961], ["O", 0.9867, 0.3908, 0.2234], ["O", 0.8926, 0.0744, 0.5525], ["N", 0.4404, 0.5852, 0.3801], ["O", 0.3387, 0.34, 0.4438], ["Zr", 0.4136, 0.3371, 0.8303], ["Zr", 0.2068, 0.3446, 0.5996], ["O", 0.0368, 0.3812, 0.9877], ["O", 0.3933, 0.6957, 0.6416], ["N", 0.2753, 0.6052, 0.1932], ["O", 0.516, 0.206, 0.7388], ["O", 0.3915, 0.3806, 0.6496], ["Zr", 0.1469, 0.4646, 0.8644], ["O", 0.8846, 0.3141, 0.4337], ["O", 0.7093, 0.8831, 0.4921], ["O", 0.532, 0.4942, 0.787], ["Zr", 0.416, 0.4942, 0.0922], ["Zr", 0.9391, 0.5283, 0.0834], ["O", 0.221, 0.7613, 0.7875], ["N", 0.6879, 0.0209, 0.2808], ["O", 0.668, 0.1493, 0.539], ["O", 0.823, 0.1963, 0.1874], ["O", 0.8731, 0.6997, 0.0636], ["O", 0.8054, 0.8109, 0.6939], ["O", 0.464, 0.1053, 0.4222], ["Zr", 0.6896, 0.488, 0.8989], ["O", 0.6636, 0.3042, 0.3225], ["Zr", 0.8345, 0.7639, 0.8934], ["Si", 0.9008, 0.4971, 0.7287], ["O", 0.7266, 0.0602, 0.8059], ["Zr", 0.2824, 0.8963, 0.8862], ["N", 0.7868, 0.4203, 0.0483], ["Zr", 0.9503, 0.4706, 0.3909], ["O", 0.0114, 0.092, 0.7649], ["O", 0.7209, 0.8885, 0.9938], ["O", 0.95, 0.7752, 0.4357], ["Zr", 0.8052, 0.7122, 0.536], ["O", 0.025, 0.4239, 0.7312], ["O", 0.2276, 0.3171, 0.7924], ["Zr", 0.4853, 0.2334, 0.5468], ["O", 0.2674, 0.844, 0.3133], ["O", 0.0731, 0.2321, 0.5817], ["O", 0.1142, 0.6025, 0.0032], ["N", 0.4659, 0.9118, 0.905], ["O", 0.5475, 0.3818, 0.9793], ["O", 0.0566, 0.952, 0.318], ["O", 0.3093, 0.3701, 0.1875], ["Si", 0.2699, 0.0302, 0.6174], ["O", 0.3179, 0.0357, 0.1769], ["O", 0.6467, 0.14, 0.0177], ["Zr", 0.4877, 0.0426, 0.2634], ["O", 0.5654, 0.4529, 0.1928], ["O", 0.738, 0.7765, 0.2855], ["O", 0.2905, 0.0182, 0.7594], ["Zr", 0.5554, 0.0741, 0.8607], ["O", 0.1379, 0.9984, 0.9654], ["O", 0.3382, 0.9181, 0.5471], ["Zr", 0.3155, 0.203, 0.1076], ["O", 0.2693, 0.8015, 0.0514]]}, "structure_after_r2scan": {"lattice_angstrom": [[10.928, -0.124, 0.204], [-0.124, 11.081, 0.034], [0.204, 0.034, 11.251]], "sites_fractional": [["Si", 0.2265, 0.6863, 0.0881], ["O", 0.1237, 0.4721, 0.436], ["Zr", 0.757, 0.0073, 0.6569], ["O", 0.8839, 0.5824, 0.6202], ["Zr", 0.617, 0.4814, 0.3701], ["O", 0.9818, 0.6197, 0.2404], ["O", 0.3881, 0.1882, 0.9531], ["Zr", 0.1374, 0.8515, 0.4404], ["O", 0.1803, 0.826, 0.0739], ["O", 0.5709, 0.9599, 0.6955], ["O", 0.9199, 0.9452, 0.1339], ["Zr", 0.5314, 0.7958, 0.0162], ["O", 0.6483, 0.6684, 0.9181], ["O", 0.3113, 0.1551, 0.6283], ["O", 0.6145, 0.6697, 0.5687], ["Zr", 0.4777, 0.5342, 0.619], ["Zr", 0.6482, 0.3017, 0.1311], ["Zr", 0.422, 0.7272, 0.2875], ["Si", 0.2512, 0.6763, 0.6676], ["Si", 0.0019, 0.0274, 0.8759], ["O", 0.4894, 0.8821, 0.1711], ["O", 0.9473, 0.892, 0.8833], ["O", 0.7972, 0.4116, 0.7695], ["O", 0.7868, 0.5509, 0.4007], ["Zr", 0.96, 0.2718, 0.069], ["O", 0.8877, 0.5974, 0.8592], ["O", 0.5795, 0.4017, 0.5247], ["O", 0.3235, 0.4607, 0.9496], ["O", 0.1114, 0.1841, 0.1189], ["Si", 0.6751, 0.8952, 0.3632], ["O", 0.1752, 0.7281, 0.5629], ["Zr", 0.2865, 0.4665, 0.3496], ["Zr", 0.5141, 0.8413, 0.5822], ["Si", 0.024, 0.0997, 0.5938], ["O", 0.4703, 0.1746, 0.19], ["O", 0.2744, 0.5321, 0.6508], ["O", 0.5285, 0.862, 0.3912], ["Zr", 0.1063, 0.9932, 0.131], ["Zr", 0.9154, 0.784, 0.2435], ["O", 0.5252, 0.656, 0.1449], ["Zr", 0.7619, 0.032, 0.1037], ["O", 0.9262, 0.1184, 0.9648], ["N", 0.1332, 0.0064, 0.5391], ["Zr", 0.7722, 0.1777, 0.3948], ["O", 0.9811, 0.403, 0.1972], ["O", 0.8943, 0.0729, 0.5303], ["N", 0.4413, 0.5781, 0.4054], ["O", 0.3247, 0.3337, 0.4584], ["Zr", 0.415, 0.3343, 0.8373], ["Zr", 0.2109, 0.3431, 0.6133], ["O", 0.0257, 0.4073, 0.9621], ["O", 0.3985, 0.7156, 0.6668], ["N", 0.2821, 0.6204, 0.2099], ["O", 0.5254, 0.2026, 0.7538], ["O", 0.4014, 0.3612, 0.6578], ["Zr", 0.1618, 0.4945, 0.867], ["O", 0.9032, 0.3009, 0.4086], ["O", 0.71, 0.8912, 0.5048], ["O", 0.5373, 0.4893, 0.7802], ["Zr", 0.4224, 0.5098, 0.0932], ["Zr", 0.9376, 0.5449, 0.0743], ["O", 0.1974, 0.6907, 0.8034], ["N", 0.7005, 0.0226, 0.2868], ["O", 0.6731, 0.152, 0.5483], ["O", 0.8159, 0.1999, 0.1712], ["O", 0.8663, 0.7137, 0.0678], ["O", 0.7983, 0.8167, 0.7023], ["O", 0.4638, 0.1175, 0.4274], ["Zr", 0.6891, 0.4871, 0.896], ["O", 0.6709, 0.3073, 0.3222], ["Zr", 0.814, 0.7723, 0.8926], ["Si", 0.9083, 0.5066, 0.7389], ["O", 0.7349, 0.066, 0.814], ["Zr", 0.2654, 0.8634, 0.892], ["N", 0.7818, 0.422, 0.0494], ["Zr", 0.9549, 0.4648, 0.3663], ["O", 0.9937, 0.0692, 0.7374], ["O", 0.696, 0.8928, 0.9935], ["O", 0.9497, 0.7748, 0.4374], ["Zr", 0.8021, 0.7131, 0.5404], ["O", 0.0484, 0.4645, 0.7251], ["O", 0.226, 0.3333, 0.7987], ["Zr", 0.4927, 0.2251, 0.5635], ["O", 0.2982, 0.8532, 0.34], ["O", 0.0684, 0.2379, 0.586], ["O", 0.1225, 0.6045, 0.0229], ["N", 0.4382, 0.919, 0.9151], ["O", 0.5446, 0.3886, 0.9871], ["O", 0.0676, 0.8927, 0.2794], ["O", 0.3071, 0.3783, 0.1865], ["Si", 0.2658, 0.0156, 0.6169], ["O", 0.2716, 0.0482, 0.1994], ["O", 0.6406, 0.1434, 0.022], ["Zr", 0.4318, 0.0188, 0.289], ["O", 0.5411, 0.4358, 0.2097], ["O", 0.7392, 0.7775, 0.3075], ["O", 0.2418, 0.9464, 0.7428], ["Zr", 0.5559, 0.0704, 0.8704], ["O", 0.1352, 0.0097, 0.9412], ["O", 0.3627, 0.9295, 0.5493], ["Zr", 0.3137, 0.2101, 0.1145], ["O", 0.3496, 0.6987, 0.9955]]}, "run_times": ["r²SCAN and HSE06 on the channel's crystal in our DFT code (8 atoms): 8 s on 16 vCPUs (Intel Xeon).", "melt, quench and vibrations of the glass with PET-MAD, 6 runs (102 atoms): 1,343 to 1,429 s each on 4 vCPUs (AMD EPYC).", "r²SCAN relaxation of the glass in our DFT code, 6 runs (102 atoms): 193 to 798 s each on 16 vCPUs (AMD EPYC, Intel Xeon).", "levels of the glass in our DFT code, once with HSE06 and twice with dielectric-dependent PBE0, 6 runs (102 atoms): 221 to 523 s each on 16 vCPUs (AMD EPYC, Intel Xeon).", "melt and quench of the insulator on the channel with PET-MAD, 10 runs (281 atoms): 931 to 1,054 s each on 16 vCPUs (AMD EPYC, Intel Xeon).", "r²SCAN relaxation of the stack in our DFT code, 10 runs (377 atoms): 190 to 599 s each on 16 vCPUs (Intel Xeon)."]}